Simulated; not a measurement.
{"formula": "BiSb3Te6", "space_group": "R-3m", "property": "phonon-limited carrier mobility", "of": {"carriers": "electrons"}, "method": {"name": "An attempt at the iterated Boltzmann equation with all phonons and electron–phonon matrix elements in PBEsol at the structure given, dipoles and quadrupoles included, on bands that our own script fitted to HSE06's, with spin–orbit coupling in the bands but not in the permittivities", "program": "ABINIT 10.8.3, and our DFT code for HSE06's bands"}, "notes": ["The mobility is the ordered model's. Order can split the bands' edges, and scattering by disorder is left out, so the disordered alloy's may be several times lower.", "The phonon that bends the layers is hard to interpolate, and our own script may have corrected it, which moved that phonon by 15 to 27% in two tests.", "Spin–orbit coupling, which the permittivities lack, can bring the bands' edges up to about 1 eV closer with so heavy an element, so the electronic permittivity may be too low.", "The remaining notes are on the crystal's structure and ground state.", "The ground state's band edges weren't searched for again with spin–orbit coupling, so its gap with that may be too wide. The ground state's two gaps alone don't show whether spin–orbit coupling has inverted the bands.", "Without spin–orbit coupling, the gap in r²SCAN+rVV10 of a compound of Pb, Bi or Po can be far wider than the real one, as it is in PbTe and Bi₂Te₃.", "With spin–orbit coupling a gap in r²SCAN+rVV10 is usually too narrow, unless the bands are inverted, so it needn't be nearer the real one than the gap without."], "caution": "Some of these results are doubtful; see the notes after them.", "values": {"drift_mobility_300K_cm2_per_V_s": null}, "structure": {"cell": {"a": 8.628, "c": 31.106}, "sites": [["Bi", "6c", 0, 0, 0.3984], ["Sb", "18h", 0.1659, 0.8341, 0.9363], ["Te", "3a", 0, 0, 0], ["Te", "6c", 0, 0, 0.2162], ["Te", "9e", 0.5, 0, 0], ["Te", "18h", 0.1621, 0.8379, 0.1192]], "relaxed_in": "r²SCAN+rVV10", "starting_structure": "an ordered model of a disordered alloy, made by putting other elements into a structure from the Materials Project or the Crystallography Open Database and relaxing it with the learned potential PET-OMat"}, "ground_state": {"method": "r²SCAN+rVV10", "program": "our DFT code", "energy_above_hull_meV_per_atom": 0, "magnetic_order": "none"}, "notes_on_the_results": {"notes": ["No value is given, since with spin–orbit coupling, PBEsol leaves only 0.25 eV between the valence and conduction states at the band edge, and may even have them in the wrong order, and since our fit of PBEsol's bands to HSE06's misses some of HSE06's levels near the edge by too much.", "The run's numbers follow all the same, and may be far off. Its mobility at 300 K came out at 650 cm²/(V s) as a mean over directions, with 890 in the basal plane and 180 along c.", "Of the electrons, 92% lie in two valleys near k = (0, 0, 0.75) in the cell's reciprocal vectors and 8% in one valley at the zone-boundary point k = (0, 0, 1.5) in the cell's reciprocal vectors (49 meV further from the gap). The valleys' places and number are PBEsol's, whose narrow direct gap can split one valley into several. HSE06 can misplace one valley against another by 0.1 eV, which could change the mobility severalfold.", "Averaged over the electrons at 300 K, their conductivity mass is 0.17 mₑ as a mean over directions and their density-of-states mass, for all the valleys together, 0.40 mₑ. The mobility and that conductivity mass imply that they lose their momentum every 63 fs.", "With PBEsol's gap widened by 0.19 eV, and without spin–orbit coupling, the electronic permittivity is 34.9 and the static one 100.3 as a mean over directions. The difference between their inverses, 0.019, and the polar phonons' energy set how strongly those of long wavelength scatter. The highest phonon has 20 meV, though the polar ones that scatter most may lie lower. At shorter wavelengths the scattering keeps more of PBEsol's own screening.", "With a third as many wavevectors for the carriers, the mobility is 62% higher, so the value isn't converged.", "The mobility across the layers, which are taken as perfectly stacked, may be far too high. In the one crystal that we tested, the electrons' came out at five to seven times the measured one."], "on_the_method": {"known_error": "It leaves out defects, dopants, polarons and two-phonon scattering, and our tests, in which ten mobilities came out 0.7 to 3.2 times those measured, had no run that failed a check, as this one did."}}, "run_times": {"this_property": ["ABINIT, PBEsol search for band valleys with its ground state (20 atoms, bands with spin–orbit coupling): 2.3 h on 32 vCPUs (AMD EPYC).", "ABINIT, PBEsol DFPT electron–phonon coupling with its ground state and iterative Boltzmann mobilities (20 atoms, 2×2×2 q-mesh, k-meshes up to 30×30×30 near the band edge, bands with spin–orbit coupling): 17 h on 60 vCPUs (AMD EPYC)."]}}